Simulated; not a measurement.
{"formula": "In2ThBr6", "space_group": "C2/c", "property": "band gap", "method": {"name": "HSE06, without phonons or spin–orbit coupling, but for the values that name the coupling", "program": "dft", "known_error": "In our tests on 31 oxides and halides of Zn, Cd, Ga, In, Ge, Sn or Sb, HSE06's gap was nearly always narrower than the measured one, by 0.55 eV on average."}, "notes": ["The change that spin–orbit coupling makes to the gap is from HSE06 made self-consistent with it.", "Coordinates of k are in the reciprocal axes of the conventional cell."], "caution": "The crystal's structure or ground state is in some doubt; see the notes after the results.", "values": {"band_gap_eV": 3.51, "gap_type": "indirect", "valence_top_at": "Γ", "conduction_bottom_at": "zone-boundary point k = (0, 1, 0)", "least_direct_gap_eV": 3.6, "least_direct_gap_at": "Γ", "band_gap_with_spin_orbit_eV": 3.49, "least_direct_gap_with_spin_orbit_eV": 3.56}, "structure": {"cell": {"a": 8.81, "b": 14.362, "c": 9.014, "beta": 92.97}, "sites": [["In", "8f", 0.0038, 0.1522, 0.0067], ["Th", "4e", 0, 0.441, 0.25], ["Br", "8f", 0.037, 0.3832, 0.9437], ["Br", "8f", 0.1931, 0.0077, 0.2753], ["Br", "8f", 0.2023, 0.2745, 0.2858]], "relaxed_in": "r²SCAN+rVV10", "starting_structure": "a calculated one from the Materials Project"}, "ground_state": {"method": "r²SCAN+rVV10", "program": "dft", "energy_above_hull_meV_per_atom": 0, "band_gap_eV": 2.91, "band_gap_with_spin_orbit_eV": 2.88, "magnetic_order": "none"}, "notes_on_the_results": {"notes": ["The remaining notes are on the crystal's structure and ground state.", "Learned potentials relaxed some other structures of this formula and put them higher, and DFT didn't calculate them, so one may still be lower."]}, "run_times": {"this_property": ["HSE06 single point with band energies (18 atoms, 3×3×3 k-mesh, bands at 7 k-points): 42 s on 32 vCPUs (AMD EPYC).", "HSE06 single point with band energies (18 atoms, 8 k-points, bands at 1 k-point): 24 s on 16 vCPUs (AMD EPYC).", "HSE06+SOC single point with band energies (18 atoms, 8 k-points, bands at 1 k-point): 1.9 min on 32 vCPUs (AMD EPYC).", "Together these used 90 vCPU-minutes."]}}